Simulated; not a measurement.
{"formula": "SrCF", "space_group": "C2/m", "property": "point defect", "of": {"defect": "Cl on F's site"}, "method": {"name": "HSE06 supercell at one k-point, with the atoms held where r²SCAN left them after a search in PBEsol, and corrected for its size", "program": "VASP 6.6.1, with our DFT code for the band gap and the permittivities, and pydefect 0.10.1 for the correction"}, "notes": ["Charges from +2 to −2 were calculated, in a supercell of 48 atoms whose images lie 9.7 Å apart. There, at one mean-value k-point, away from Γ, VASP relaxed 15 defect structures with PBEsol, and then, with r²SCAN, the best at each charge that the defect held. A relaxation stops, often at its first step in the second functional, once it is predicted to gain under 4 meV more in the first or 8 meV in the second, and that gain is counted. One that runs out of steps may have up to 50 meV left. The size correction (after Kumagai and Oba) uses a static permittivity of 7.3 to 7.4 by axis.", "An electron that might trap itself beside it wasn't sought.", "The remaining notes are on the crystal's structure and ground state.", "The gap in r²SCAN is typically 20 to 30% too narrow, by our tests."], "caution": "Some of these results are doubtful; see the notes after them.", "structure": {"cell": {"a": 7.198, "b": 4.097, "c": 7.235, "beta": 95.52}, "sites": [["Sr", "4i", 0.1469, 0, 0.2676], ["C", "4i", 0.453, 0, 0.0682], ["F", "4i", 0.1775, 0, 0.613]], "relaxed_in": "r²SCAN", "starting_structure": "a calculated one from the Alexandria database"}, "values": {"stable_charges": null, "transition_levels": null}, "ground_state": {"method": "r²SCAN", "program": "our DFT code", "energy_above_hull_meV_per_atom": 16, "magnetic_order": "none"}, "notes_on_the_results": {"notes": ["VASP then ran HSE06 on three of the defect's structures and on the perfect cell, with the atoms held. Those are the states that were stable in r²SCAN or might become so, and the hybrid hasn't tested any other charge. The valence-band top is the perfect cell's highest level, moved by r²SCAN's step from its k-point to the true top, and the gap of 5.0 eV is HSE06's by our DFT code.", "Its levels in HSE06 aren't settled, since the study in r²SCAN, with self-interaction taken out, traps a hole on it, and the hybrid binds it less than that study does, and by under 0.6 eV if at all, on a structure from that study.", "Counting from the valence-band top, the study from r²SCAN's energies, in the same gap, has (+1/0) at 0.98 eV. That study's energy at a charge of +1 isn't plain r²SCAN's, whose self-interaction tends to spread a carrier. The trapped hole's energy is taken from its orbital, as calculated in the same structure without that carrier. Not all of that study's levels are settled.", "These further numbers aren't settled. By HSE06's own states, at +1, 0 and −1, (+1/0) lies 0.19 eV above the valence-band top, and (0/−1) lies 0.04 eV below the conduction-band bottom. The energy of so spread an electron depends on the cell. At its one k-point, the perfect crystal's lowest empty level lies 0.17 eV above the conduction-band bottom, and the electron gains up to 0.15 eV by exchange with itself."], "on_the_method": {"known_error": "This sort of defect wasn't checked systematically, but donors' levels deeper than 0.1 eV were 0.3 eV from measured ones on average, and anion vacancies' 0.5 eV."}}, "run_times": {"this_property": ["Our DFT code, r²SCAN single point (6 atoms, 96 k-points): 5 s on 4 vCPUs (AMD EPYC).", "Our DFT code, HSE06 single point with band energies (6 atoms, 50 k-points, bands at 2 k-points): 14 s on 16 vCPUs (AMD EPYC).", "Our DFT code, r²SCAN single point with band energies (6 atoms, 192 k-points, bands at 4 k-points): 7 s on 4 vCPUs (AMD EPYC).", "Our DFT code, r²SCAN DFPT Γ-point phonons, permittivity and Born charges with their ground state (6 atoms, 96 k-points, further k-points of its own for the field's response): 11 s on 16 vCPUs (AMD EPYC).", "pydefect, finite-size charge corrections, 30 runs: 2 to 3 s each on 4 vCPUs, summing to 67 s.", "Its runs, timed or not, include those on the perfect crystal, and the semilocal search for the defect's structures."]}}